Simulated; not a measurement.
{"formula": "YPd4", "space_group": "Imma", "property": "plasma frequency and Fermi velocity", "method": {"name": "r²SCAN", "program": "The DFT code and BoltzTraP2 26.3.1", "known_error": "In our tests on 28 metals, its plasma frequencies missed the measured ones by 13% in the median and were mostly too high, most of all in the magnets Fe and FeSn, at 1.7 and 2.6 times the measured."}, "notes": ["BoltzTraP2 interpolated the bands from 578 irreducible k-points. The sums over the Fermi surface are at 300 K, without spin–orbit coupling. The plasma frequency is Drude's, unscreened. All electrons are taken to have one mean free path λ, which isn't calculated. Correlations that make electrons heavier are left out."], "values": {"plasma_frequency_eV": 3.92, "rms_fermi_velocity_1e5_m_per_s": 4.55, "resistivity_times_mean_free_path_1e-16_ohm_m2": 16.7, "lowest_plasma_frequency_eV": 2.95, "highest_plasma_frequency_eV": 4.81, "resistivity_times_mean_free_path_along_best_axis_1e-16_ohm_m2": 10.9, "resistivity_times_mean_free_path_along_worst_axis_1e-16_ohm_m2": 25.7}, "structure": {"cell": {"a": 4.341, "b": 5.681, "c": 13.773}, "sites": [["Y", "4e", 0, 0.25, 0.3936], ["Pd", "4a", 0, 0, 0], ["Pd", "4e", 0, 0.25, 0.6083], ["Pd", "8h", 0, 0.0119, 0.8045]], "relaxed_in": "r²SCAN", "starting_structure": "a calculated one from the Alexandria database"}, "ground_state": {"method": "r²SCAN", "program": "dft", "energy_above_hull_meV_per_atom": 36, "magnetic_order": "none"}, "notes_on_the_results": {"notes": ["The plasma frequency is 4.81 eV along b, 3.76 along c and 2.95 along a, with a root mean square of 3.92. On their own k-mesh, these sums have 0.48 states per eV and atom at the Fermi level.", "The resistivity times λ is 10.9 × 10⁻¹⁶ Ω m² along b, 20.4 along c and 25.7 along a, with a harmonic mean of 16.7."]}, "run_times": {"this_property": ["r²SCAN single point with band energies, 5 runs (10 atoms, 243 k-points): from 10 s (bands at 93 k-points) to 54 s (bands at 320 k-points) on 16 vCPUs (Intel Xeon), summing to 2.4 min.", "BoltzTraP2, band interpolation and Boltzmann transport, 3 runs (10 atoms, 7 bands): from 7 s (93 irreducible k-points) to 9 s (221 irreducible k-points) on 4 vCPUs (Intel Xeon), summing to 24 s.", "Together these used 39 vCPU-minutes."]}}